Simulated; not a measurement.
{"material": "amorphous SiO₂/largely crystalline HfO₂ with an oxide layer of 75% Ce and 25% Eu", "family": "dipole layers between amorphous silica and largely crystalline hafnia", "design": {"dopant": "Eu", "codopant": "Ce", "share": 75}, "added_cations_1e14_per_cm2": {"Ce": 5.44, "Eu": 1.81}, "method": "Learned potentials made this structure. NEP89 quenched the two films, and PET-MAD relaxed them, and then, with every mass set to 25 u, melted the middle of the stack at 5000 K, held it at 3200 K for 4.5 ps, cooled it to 1400 K in 9 ps and then to 100 K, and relaxed it. r²SCAN in VASP at 420 eV (PAW, Γ point, dipole correction) then relaxed it for up to 12 steps, towards 0.12 eV/Å. Atoms tagged 0 stayed where the potentials put them, and those tagged 2 moved as one body. A threshold shift is the vacuum step of a blank, which is the same stack with a layer of HfO₂, less this stack's. The learned potential is poor for open 4f shells, so it melted Y in place of Eu, and only the DFT relaxation tells the two apart. There Eu is trivalent, with its 4f electrons held in the core, so their levels are left out of the gap. Our DFT code has no PAW file of Eu, Gd or Yb with 4f in the core, so VASP calculated these cells. The undoped ones are our DFT code's.", "check_against_measurements": "This method missed its check: for six elements, differences between mean shifts were 0.32 V off, where 0.25 was allowed and predicting no change gives 0.44. That supports a large change's direction, and not its size. The other quantities are unchecked. No measured shift was compared for Ce. No measured shift was compared for Eu.", "limits": "There is no silicon channel, gate metal or fixed charge, and the layer was put at the interface by hand. The potentials have no explicit long-range electrostatics. PET-MAD's energies favour large dipoles more than r²SCAN's do, so it probably exaggerates differences between layers. The slab's free faces can set its gap. The melt's height is fixed by an assumed volume for each oxide, which the added thickness mostly repeats.", "note": "This is one small glass. Its step scatters from glass to glass by 0.6 to 1.2 V, depending on the layer, so only the mean of many is a prediction. A state's shares are of its weight inside VASP's PAW spheres, and another division would give other shares.", "zero_of_the_shifts": "The blank only adds HfO₂ to HfO₂, which should shift nothing, yet its vacuum step lies 0.26 ± 0.05 V from that of the stack with no layer, for an unknown cause. So the zero of these shifts is unsure by about that much, and those from the blank were mostly more negative than the measured ones.", "threshold_shift_of_all_cells_V": {"mean": -0.483, "standard_error": 0.062, "cells": 123, "mean_from_the_stack_with_no_layer": -0.203}, "r2SCAN": {"vacuum_step_hafnia_less_silica_eV": -1.188, "slab_gap_eV": 1.443, "highest_filled_state_shares": {"O": 0.93, "Si": 0.0, "Hf": 0.06, "Eu": 0.0, "Ce": 0.01}, "lowest_empty_state_shares": {"O": 0.01, "Si": 0.0, "Hf": 0.0, "Eu": 0.0, "Ce": 0.99}, "threshold_shift_V": -0.396, "largest_force_left_eV_per_angstrom": 0.116, "dopants": {"Ce": {"effective_coordination_number": 5.36, "oxygen_bond_angstrom": 2.255, "share_of_its_oxygens_on_Si": 0.48, "share_of_its_oxygens_on_Hf": 0.52}, "Eu": {"effective_coordination_number": 5.99, "oxygen_bond_angstrom": 2.343, "share_of_its_oxygens_on_Si": 0.21, "share_of_its_oxygens_on_Hf": 0.71}}, "Si_O_Si_bridges": 40, "oxygens_on_one_Si": 16, "O_O_bonds": 0}, "structure_from_the_learned_potentials": {"cell_angstrom": [10.5, 10.5, 29.0], "elements": "O O Si O O O O Si O O O Si O O O Si O Si Si O O O O O O O Si O Si Si O O O Si O O Si O Si O Si O O O O Si O O Si O Si O O O O Si O O Si O O Si Si O O Si Si O Si Si O O O Hf O Hf O Hf Hf Hf Hf Hf O O O O O Hf O O O O O O O Hf O Hf O Hf O Hf O O Hf O Hf O Hf O O O Hf O O O O Hf O O O O O Hf O Hf Hf O O O Hf O Hf O O O O Hf O Hf O O O O O O Eu O O Ce O Ce O Ce O O O O O Ce O O O Eu Ce O Ce", "tags": "01110110011110011111010011011001010100000110011000001100011110110000110111122212122222121112121122212221112212111122212212121121121111112222212111111111111111111111111", "positions_angstrom": [[8.967, 6.445, 8.104], [0.321, 10.427, 14.201], [7.429, 2.582, 13.696], [4.853, 7.008, 9.512], [9.405, 0.626, 7.991], [1.666, 7.384, 13.709], [9.284, 4.885, 10.269], [9.169, 3.607, 6.236], [5.308, 5.463, 5.277], [3.558, 1.611, 11.25], [7.942, 9.311, 12.22], [7.511, 7.808, 11.758], [3.502, 6.716, 11.818], [7.286, 8.563, 7.868], [1.901, 3.538, 7.517], [1.923, 0.106, 13.871], [8.467, 0.503, 10.34], [2.027, 4.325, 8.923], [9.655, 10.411, 9.42], [2.86, 9.587, 9.716], [4.008, 9.13, 7.357], [3.63, 4.729, 9.101], [6.119, 5.39, 7.709], [0.86, 5.498, 8.778], [5.978, 0.345, 11.171], [0.53, 7.827, 16.097], [3.455, 10.267, 8.353], [2.503, 4.367, 14.479], [1.726, 9.617, 10.872], [6.698, 5.622, 6.158], [3.082, 10.198, 5.195], [2.207, 10.139, 12.342], [2.336, 0.606, 7.529], [7.531, 0.282, 11.636], [7.866, 4.524, 5.81], [1.167, 5.489, 11.997], [9.377, 0.523, 6.364], [7.292, 7.122, 5.802], [1.704, 3.716, 5.915], [3.676, 7.601, 5.062], [1.979, 0.696, 5.934], [0.224, 3.09, 13.006], [5.898, 7.726, 11.965], [3.804, 6.419, 7.241], [4.608, 0.813, 8.875], [5.733, 3.857, 11.677], [7.162, 3.73, 12.489], [8.884, 2.026, 5.911], [8.414, 7.812, 8.779], [9.402, 3.874, 7.821], [4.685, 5.792, 8.432], [0.396, 0.261, 5.786], [1.27, 8.074, 11.2], [4.514, 3.796, 12.747], [2.661, 4.949, 5.352], [9.754, 5.168, 8.726], [0.123, 4.007, 5.553], [1.681, 3.42, 10.198], [8.504, 10.286, 16.603], [5.75, 5.334, 11.082], [7.731, 7.5, 10.197], [7.172, 8.71, 6.234], [1.924, 6.912, 12.17], [5.7, 2.798, 10.45], [8.358, 9.813, 5.865], [4.127, 9.036, 5.741], [3.829, 6.07, 5.659], [2.122, 2.226, 5.358], [4.946, 6.736, 11.105], [4.906, 1.355, 10.416], [5.762, 9.239, 5.568], [9.627, 8.824, 9.08], [2.125, 6.722, 17.837], [9.277, 5.719, 19.837], [3.764, 6.691, 20.072], [3.856, 9.301, 22.404], [0.354, 5.42, 23.884], [2.103, 1.464, 23.507], [7.665, 8.159, 18.299], [7.352, 4.057, 22.414], [7.242, 3.334, 18.553], [2.104, 6.717, 23.512], [9.094, 5.467, 21.932], [7.356, 7.865, 23.938], [9.092, 0.216, 21.92], [0.354, 7.862, 23.934], [7.063, 3.998, 16.624], [0.354, 4.054, 22.409], [7.568, 6.887, 19.926], [2.097, 4.05, 18.254], [7.543, 9.674, 20.049], [5.607, 8.187, 22.123], [8.697, 3.324, 14.414], [2.103, 5.466, 21.928], [0.509, 6.824, 19.86], [0.0, 2.193, 15.035], [7.351, 2.612, 23.936], [7.353, 9.303, 22.404], [9.1, 2.94, 22.12], [2.066, 0.058, 19.833], [9.103, 8.187, 22.12], [0.353, 9.302, 22.405], [7.348, 0.17, 23.878], [3.675, 4.08, 20.334], [4.03, 3.169, 18.576], [8.618, 9.118, 15.471], [9.1, 1.466, 23.506], [5.602, 2.94, 22.122], [2.167, 5.591, 19.748], [5.605, 5.469, 21.93], [5.423, 4.745, 18.448], [3.747, 9.581, 20.33], [2.891, 0.663, 16.714], [2.05, 1.721, 14.133], [3.855, 0.167, 23.877], [2.105, 2.937, 22.117], [0.354, 2.61, 23.929], [9.278, 0.297, 19.787], [5.601, 0.217, 21.918], [3.854, 7.861, 23.934], [7.4, 4.35, 20.275], [2.104, 8.187, 22.12], [5.761, 2.071, 18.942], [5.605, 6.716, 23.516], [3.888, 2.494, 16.586], [0.305, 3.032, 18.3], [5.602, 1.463, 23.507], [7.919, 1.279, 12.846], [0.067, 3.881, 16.236], [0.346, 0.169, 23.876], [5.609, 6.098, 19.922], [9.414, 9.672, 17.943], [0.636, 8.077, 18.118], [1.066, 1.661, 16.81], [0.328, 4.25, 20.212], [0.314, 9.442, 20.221], [7.351, 5.42, 23.894], [9.103, 6.717, 23.516], [3.851, 2.609, 23.936], [3.854, 4.053, 22.411], [2.101, 0.214, 21.924], [9.3, 6.951, 18.015], [3.854, 5.419, 23.886], [4.104, 6.064, 15.791], [8.987, 1.184, 16.007], [6.927, 7.101, 16.691], [5.451, 10.372, 19.244], [1.82, 9.718, 17.988], [8.678, 1.914, 18.783], [2.325, 3.165, 12.224], [5.64, 7.968, 18.776], [9.539, 4.805, 12.37], [0.527, 0.057, 10.286], [1.732, 5.814, 15.639], [9.143, 4.395, 18.273], [8.484, 6.891, 12.659], [6.121, 2.388, 14.536], [3.245, 1.312, 18.817], [9.925, 5.942, 14.569], [8.6, 5.27, 16.166], [2.856, 9.982, 15.037], [0.549, 1.489, 19.636], [4.393, 9.852, 17.256], [4.658, 3.869, 15.069], [4.77, 7.806, 16.74], [7.068, 10.021, 17.341], [10.027, 8.27, 14.201]]}, "structure_after_r2SCAN": {"cell_angstrom": [10.5, 10.5, 29.0], "elements": "O O Si O O O O Si O O O Si O O O Si O Si Si O O O O O O O Si O Si Si O O O Si O O Si O Si O Si O O O O Si O O Si O Si O O O O Si O O Si O O Si Si O O Si Si O Si Si O O O Hf O Hf O Hf Hf Hf Hf Hf O O O O O Hf O O O O O O O Hf O Hf O Hf O Hf O O Hf O Hf O Hf O O O Hf O O O O Hf O O O O O Hf O Hf Hf O O O Hf O Hf O O O O Hf O Hf O O O O O O Eu O O Ce O Ce O Ce O O O O O Ce O O O Eu Ce O Ce", "tags": "01110110011110011111010011011001010100000110011000001100011110110000110111122212122222121112121122212221112212111122212212121121121111112222212111111111111111111111111", "positions_angstrom": [[8.967, 6.445, 8.104], [0.222, 10.255, 13.992], [7.37, 2.452, 13.609], [4.854, 7.019, 9.5], [9.405, 0.626, 7.991], [1.602, 7.301, 13.586], [9.237, 4.869, 10.241], [9.169, 3.607, 6.236], [5.308, 5.463, 5.277], [3.583, 1.516, 11.282], [7.94, 9.209, 12.153], [7.458, 7.713, 11.726], [3.458, 6.641, 11.755], [7.286, 8.563, 7.868], [1.901, 3.538, 7.517], [1.841, -0.103, 13.742], [8.461, 0.46, 10.306], [2.027, 4.313, 8.928], [9.658, 10.392, 9.394], [2.86, 9.517, 9.666], [4.008, 9.13, 7.357], [3.623, 4.74, 9.111], [6.119, 5.39, 7.709], [0.86, 5.498, 8.778], [5.98, 0.264, 11.146], [0.267, 7.604, 15.918], [3.455, 10.267, 8.353], [2.5, 4.169, 14.396], [1.698, 9.511, 10.775], [6.698, 5.622, 6.158], [3.082, 10.198, 5.195], [2.21, 10.002, 12.231], [2.336, 0.606, 7.529], [7.534, 0.186, 11.587], [7.866, 4.524, 5.81], [1.127, 5.382, 11.932], [9.377, 0.523, 6.364], [7.292, 7.122, 5.802], [1.704, 3.716, 5.915], [3.676, 7.601, 5.062], [1.979, 0.696, 5.934], [0.207, 2.883, 12.919], [5.848, 7.657, 11.99], [3.804, 6.419, 7.241], [4.608, 0.813, 8.875], [5.706, 3.819, 11.631], [7.126, 3.651, 12.445], [8.884, 2.026, 5.911], [8.414, 7.812, 8.779], [9.402, 3.874, 7.821], [4.685, 5.792, 8.432], [0.396, 0.261, 5.786], [1.216, 7.966, 11.076], [4.495, 3.771, 12.699], [2.661, 4.949, 5.352], [9.754, 5.168, 8.726], [0.123, 4.007, 5.553], [1.702, 3.372, 10.189], [8.321, 10.045, 16.317], [5.744, 5.297, 11.032], [7.688, 7.46, 10.166], [7.172, 8.71, 6.234], [1.873, 6.81, 12.056], [5.685, 2.744, 10.425], [8.358, 9.813, 5.865], [4.127, 9.036, 5.741], [3.829, 6.07, 5.659], [2.122, 2.226, 5.358], [4.914, 6.688, 11.076], [4.917, 1.294, 10.417], [5.762, 9.239, 5.568], [9.635, 8.801, 9.083], [1.75, 6.363, 17.604], [9.06, 5.446, 19.578], [3.531, 6.472, 19.72], [3.668, 9.011, 22.088], [0.167, 5.13, 23.567], [1.915, 1.174, 23.191], [7.472, 7.881, 18.072], [7.164, 3.767, 22.098], [7.063, 3.082, 18.239], [1.917, 6.426, 23.196], [8.906, 5.177, 21.616], [7.168, 7.574, 23.622], [8.904, -0.074, 21.604], [0.166, 7.572, 23.618], [6.921, 3.865, 16.328], [0.166, 3.764, 22.093], [7.299, 6.557, 19.619], [1.933, 3.736, 18.08], [7.394, 9.34, 19.75], [5.419, 7.896, 21.807], [8.639, 3.193, 14.318], [1.915, 5.176, 21.612], [0.285, 6.545, 19.666], [-0.11, 1.979, 14.873], [7.164, 2.322, 23.62], [7.166, 9.013, 22.088], [8.913, 2.65, 21.804], [1.877, -0.226, 19.532], [8.915, 7.896, 21.804], [0.165, 9.012, 22.089], [7.161, -0.12, 23.562], [3.59, 3.915, 20.053], [3.856, 2.883, 18.354], [8.426, 8.949, 15.12], [8.912, 1.176, 23.19], [5.414, 2.65, 21.806], [1.952, 5.332, 19.48], [5.418, 5.178, 21.614], [5.218, 4.442, 18.08], [3.529, 9.284, 20.036], [2.718, 0.482, 16.467], [2.002, 1.485, 14.132], [3.668, -0.123, 23.561], [1.918, 2.647, 21.801], [0.166, 2.32, 23.613], [9.104, 0.044, 19.495], [5.413, -0.073, 21.602], [3.667, 7.571, 23.618], [7.213, 4.033, 19.968], [1.916, 7.897, 21.804], [5.596, 1.83, 18.67], [5.418, 6.426, 23.2], [3.749, 2.28, 16.382], [0.132, 2.797, 18.082], [5.414, 1.172, 23.191], [7.95, 1.189, 12.774], [-0.027, 3.676, 16.061], [0.158, -0.121, 23.56], [5.324, 5.792, 19.573], [9.208, 9.42, 17.652], [0.423, 7.843, 17.945], [0.882, 1.417, 16.63], [0.117, 3.974, 19.93], [0.125, 9.15, 19.889], [7.163, 5.13, 23.578], [8.915, 6.427, 23.2], [3.663, 2.319, 23.62], [3.666, 3.763, 22.094], [1.913, -0.076, 21.608], [9.114, 6.707, 17.822], [3.666, 5.129, 23.57], [3.952, 6.149, 15.591], [8.822, 0.964, 15.767], [6.929, 6.886, 16.307], [5.277, 10.12, 19.023], [1.657, 9.438, 17.701], [8.452, 1.628, 18.509], [2.333, 3.041, 12.227], [5.448, 7.66, 18.301], [9.514, 4.628, 12.314], [0.532, 0.018, 10.251], [1.649, 5.695, 15.443], [8.952, 4.136, 18.006], [8.383, 6.746, 12.618], [6.034, 2.176, 14.375], [3.064, 1.046, 18.572], [9.933, 5.709, 14.332], [8.538, 5.12, 15.97], [2.741, 9.68, 14.878], [0.346, 1.201, 19.365], [4.262, 9.747, 16.984], [4.711, 3.795, 15.087], [4.908, 7.925, 16.137], [6.864, 9.701, 17.002], [9.935, 8.101, 13.994]]}, "run_times": ["melt and quench of 2 cells with the learned potential PET-MAD, 64 runs (167 atoms): 2,068 to 5,262 s each on 4 vCPUs (AMD EPYC, Intel Xeon).", "r²SCAN relaxation in VASP, 128 runs (167 atoms): 1,281 to 13,931 s each on 16 vCPUs (AMD EPYC, Intel Xeon).", "HSE06 single point in VASP, 4 runs (167 atoms): 1,666 to 3,541 s each on 16 vCPUs (AMD EPYC, Intel Xeon)."]}